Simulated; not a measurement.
{"formula": "Ca3ZrSi2O9", "space_group": "P2_1/c", "property": "band gap under pressure", "method": {"name": "r²SCAN, from cells of slightly less and more volume with the shape and atoms relaxed, at 0 K", "program": "dft", "known_error": "In our tests of r²SCAN on nine mostly stiff crystals without moments, the gap's dE/d ln V was on average 1.0 eV from the measured one and its dE/dP 7 meV per GPa, though a soft crystal's error per GPa can be many times that."}, "notes": ["The remaining notes are on the crystal's structure and ground state.", "The gap in r²SCAN is typically 20 to 30% too narrow, by our tests."], "structure": {"cell": {"a": 7.374, "b": 10.181, "c": 10.425, "beta": 91.09}, "sites": [["Ca", "4e", 0.1183, 0.1721, 0.0883], ["Ca", "4e", 0.3646, 0.0788, 0.3871], ["Ca", "4e", 0.3732, 0.6955, 0.4003], ["Zr", "4e", 0.1228, 0.5643, 0.1149], ["Si", "4e", 0.1674, 0.6234, 0.6833], ["Si", "4e", 0.4017, 0.1352, 0.809], ["O", "4e", 0.0856, 0.0047, 0.2532], ["O", "4e", 0.095, 0.111, 0.511], ["O", "4e", 0.1063, 0.7363, 0.2436], ["O", "4e", 0.1418, 0.6191, 0.5308], ["O", "4e", 0.3061, 0.5002, 0.2631], ["O", "4e", 0.3425, 0.6083, 0.0154], ["O", "4e", 0.3557, 0.235, 0.2246], ["O", "4e", 0.3792, 0.1679, 0.9585], ["O", "4e", 0.3834, 0.6063, 0.7265]], "relaxed_in": "r²SCAN", "starting_structure": "a measured one from the Crystallography Open Database"}, "values": {"gap_slope_with_pressure_meV_per_GPa": 23.5, "gap_slope_with_log_volume_eV": -2.66, "least_direct_gap_slope_with_log_volume_eV": -1.94, "hydrostatic_bulk_modulus_GPa": 113}, "ground_state": {"method": "r²SCAN", "program": "dft", "energy_above_hull_meV_per_atom": 0, "band_gap_eV": 5.22, "magnetic_order": "none"}, "notes_on_the_results": {"notes": ["With 2% less and more volume (steps of 0.02 in ln V), and the shape and atoms relaxed, the pressure changes by +2.37 and −2.15 GPa, which is a bulk modulus of 113 GPa. Each 1% of volume changes a by 0.28%, b by 0.39% and c by 0.32%, and the angles too.", "The r²SCAN gap changes by +53 meV when squeezed and by −54 meV when stretched, so dE/d ln V is −2.66 eV and dE/dP is 23.5 meV per GPa.", "The least direct gap changes by +40 meV when squeezed and by −38 meV when stretched, so its dE/d ln V is −1.94 eV and its dE/dP is 17.2 meV per GPa."]}, "run_times": {"this_property": ["r²SCAN relaxation in a fixed cell, 9 runs (60 atoms, 54 k-points): from 44 s (4 steps) to 79 s (6 steps) on 16 vCPUs (AMD EPYC), summing to 8.8 min.", "r²SCAN single point with band energies, 3 runs (60 atoms, bands at 24 k-points): from 25 s (12 k-points) to 32 s (16 k-points) on 16 vCPUs (AMD EPYC), summing to 83 s.", "Together these used 2.7 vCPU-hours."]}}